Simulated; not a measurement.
{"formula": "Li2ZrF6", "space_group": "P-31m", "property": "the optical frequencies, with the atoms that move in each", "method": {"name": "lattice dynamics at Γ, starting from the crystal as relaxed in HSEsol", "program": "our DFT code", "run_in": "HSEsol", "as_run": ["Our DFT code calculated the vibrations at Γ by perturbation theory in HSEsol, for the relaxed crystal."], "in_general": "The harmonic frequencies at the zone centre of the primitive cell are calculated in the ground state's own method and magnetic order, for a metal or an insulator. They leave out the longitudinal shift, anharmonicity and the rest of the zone, so they can't show that a crystal is stable. Against 15 or more crystals' measurements, r²SCAN's and HSE06's highest frequency was typically 2 or 3% off, more if soft. Our DFT code gives the force constants, or VASP the forces on displaced atoms, from which our own scripts take them. The scripts impose the crystal's symmetry and the acoustic sum rule, and find the modes."}, "notes": ["Our DFT code calculated the vibrations at Γ by perturbation theory in HSEsol, for the relaxed crystal."], "structure": {"cell": {"a": 4.933, "c": 4.616}, "sites": [["Li", "2c", "1/3", "2/3", 0], ["Zr", "1b", 0, 0, 0.5], ["F", "6k", 0.3285, 0, 0.2437]], "relaxed_in": "HSEsol", "starting_structure": "a measured one from the Crystallography Open Database"}, "values": {"lowest_optical_vibration_at_Γ_in_cm⁻¹": 167, "highest_vibration_at_Γ_without_the_longitudinal_shift_in_cm⁻¹": 591}, "notes_on_the_results": {"notes": ["Optical vibrations at Γ in cm⁻¹, each with the element that has the largest share of its kinetic energy: 167 (69% F), 167 (×2, 100% F), 176 (×2, 77% F), 206 (93% F), 238 (×2, 93% F), 246 (×2, 100% F), 266 (100% F), 267 (93% Li), 300 (100% F), 305 (×2, 91% Li), 332 (76% Li), 378 (×2, 88% Li), 458 (×2, 71% F), 489 (×2, 89% F), 503 (54% F), 591 (100% F). In a polar crystal these are the transverse frequencies.", "Each element's frequency in cm⁻¹, if one of its atoms moved in every primitive cell, all in step, with the other atoms held, as a root mean square over sites and directions: Li 337, Zr 271 and F 320. The root mean square of all the frequencies at Γ, with the three acoustic ones as zero, is 319 cm⁻¹."]}, "run_times": {"this_calculation": ["Our DFT code, HSEsol DFPT Γ-point phonons with their ground state (9 atoms, 5×5×5 k-mesh): 4.3 min on 16 vCPUs (Intel Xeon)."]}}